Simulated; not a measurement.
{"formula": "Mn2CoAl", "space_group": "F-43m", "property": "core-level shift in X-ray photoemission", "of": {"line": "Mn 2p", "reference": "ferromagnetic MnP, in space group 62"}, "method": {"name": "r²SCAN without spin–orbit coupling, with a core electron lifted to the Fermi level on one atom in a supercell of 32 atoms, and the valence electrons relaxed (ΔSCF). Our own script subtracts the reference crystal's result", "program": "VASP 6.6.1", "known_error": "Our only tests on magnets were ten lines of Fe, Co, Ni, NiO, Co₃Sn₂S₂, CuBi₂O₄ and VN (to which r²SCAN gives moments), of which divalent Cu's lay 1.5 eV below the measured one, and the others from 0.7 below to 0.4 above, while in ionic oxides without moments most lines were about 1 eV too high."}, "notes": ["A positive shift is a higher binding energy than the reference's. The initial-state part is from the level's depth in the ground state, and the screening part is positive where the hole is screened less well than in the reference. Satellites, vibrations and surfaces are left out.", "The level's depth is from the crystal's own cell, and the screening part from two runs of the supercell with the same settings, with the hole and without. There the hole's atom is a species of its own, and the others may have softer PAW files.", "The reference was calculated at its measured structure.", "The remaining notes are on the crystal's structure and ground state.", "A real form can lie above another if it is made at high pressure or temperature. DFT can also misrank two forms, as r²SCAN puts rutile above anatase, and hcp Co above bcc.", "r²SCAN puts the magnetic metals Cr, Fe and Co too low in energy beside many of their compounds, so one that has been made can seem unstable, most of all where that element is among its competing phases.", "r²SCAN can give a metal moments that are too large, or that the real one lacks, and can choose the wrong order.", "r²SCAN's large moments on Mn made several metals' volumes over 5% too large in our tests."], "caution": "Some of these results are doubtful; see the notes after them.", "values": {"binding_energy_shift_eV": null, "counted_from": "the Fermi level", "reference_counted_from": "the Fermi level"}, "structure": {"cell": {"a": 5.837}, "sites": [["Mn", "4a", 0, 0, 0], ["Mn", "4c", 0.25, 0.25, 0.25], ["Co", "4b", 0.5, 0.5, 0.5], ["Al", "4d", 0.75, 0.75, 0.75]], "relaxed_in": "r²SCAN", "starting_structure": "a calculated one from the Materials Project"}, "ground_state": {"method": "r²SCAN", "program": "our DFT code", "energy_above_hull_meV_per_atom": 29, "magnetic_order": "ferrimagnetic"}, "notes_on_the_results": {"notes": ["With the hole, its atom's moment went from 2.8 to −1.1 μB, which is more than an electron that screens it could do. The electrons have probably ended in another spin state, so these numbers aren't counted as this crystal's values.", "These are the figures that aren't counted. Mn1: 638.77 eV, which is 0.07 higher than in ferromagnetic MnP: +0.15 from the level's depth in the ground state, and −0.08 from the screening of the hole. Mn2: 639.15 eV, which is 0.45 higher than in ferromagnetic MnP: −0.17 from the level's depth in the ground state, and +0.62 from the screening of the hole.", "The spins were started in the crystal's ferrimagnetic order. The calculated moment on Mn, if it is real, would split the line into a multiplet. That is left out, since the level is averaged over both spins, so a spectrum's tallest peak may lie elsewhere. The hole changes its atom's valence moment from 3.4 to 2.9 μB at Mn2. A real line then has satellites, and this is the energy of its best screened part.", "In the reference, the hole changes its atom's moment from 1.9 to 0.3 μB, which is part of the screening there.", "The remaining notes are on the crystal's structure and ground state.", "The crystal lies 29 meV per atom above another structure of this formula, one from our own calculations in space group Fm-3m."]}, "run_times": {"this_property": ["VASP, r²SCAN ground state with its core levels, 2 runs (spin-polarised): 52 s (4 atoms, 16×16×16 k-mesh) and 4.5 min (8 atoms, 896 k-points) on 16 vCPUs.", "VASP, r²SCAN ΔSCF core-level binding energy from a ground state and a core-hole run, 3 runs (32 atoms, 4×4×4 k-mesh, spin-polarised): 13 to 39 min each on 16 vCPUs (Intel Xeon), summing to 66 min.", "Together these used 19 vCPU-hours.", "Its runs, timed or not, include those on its reference."]}}